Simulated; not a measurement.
{"formula": "Hf3As", "space_group": "C2/c", "property": "Bader charges", "method": {"name": "r²SCAN, with Bader's analysis of the density", "program": "our DFT code", "known_error": "In our tests on over 100 crystals, our DFT code's and VASP's mean charges of an element differed by 0.01 e in the median, and by about 0.3 e at most, in perchlorates, where our DFT code's match a calculation with all the electrons."}, "notes": ["Sites are numbered by element in the order of the structure's list, and are given only where an element's atoms differ by 0.05 e or more.", "A Bader charge is not an oxidation state: in a salt it's usually smaller, and in an alloy it also counts how the atoms share the space.", "Our own script averages the atoms' charges, and gives any maximum of the density on a bond between two like atoms of a non-metal or metalloid to those atoms.", "Electrons between the atoms, as in an electride, count as an atom's unless the density has a maximum there.", "The values leave out spin–orbit coupling."], "structure": {"cell": {"a": 15.416, "b": 5.39, "c": 15.35, "beta": 90.32}, "sites": [["Hf", "8f", 0.0494, 0.2471, 0.0167], ["Hf", "8f", 0.058, 0.4815, 0.8333], ["Hf", "8f", 0.0831, 0.0397, 0.6919], ["Hf", "8f", 0.1551, 0.2766, 0.5106], ["Hf", "8f", 0.2336, 0.2346, 0.3015], ["Hf", "8f", 0.2392, 0.2898, 0.9052], ["As", "8f", 0.0839, 0.0211, 0.3718], ["As", "8f", 0.1222, 0.4558, 0.1676]], "relaxed_in": "r²SCAN", "starting_structure": "a measured one from the Crystallography Open Database"}, "values": {"mean_charges_e": {"Hf": 0.65, "As": -1.95}, "charges_of_unlike_sites_e": {"Hf1": 0.54, "Hf2": 0.86, "Hf3": 0.88, "Hf4": 0.56, "Hf5": 0.54, "Hf6": 0.52}, "mean_basin_volumes_Å3": {"Hf": 18.7, "As": 23.5}}, "ground_state": {"method": "r²SCAN", "program": "our DFT code", "energy_above_hull_meV_per_atom": 0, "magnetic_order": "none"}, "run_times": {"this_property": ["Our DFT code, r²SCAN single point with Bader charges (32 atoms, 160 k-points): 3.6 min on 16 vCPUs (AMD EPYC)."]}}